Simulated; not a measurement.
{"formula": "Mg2Cd2TeSe3", "space_group": "C2", "property": "self-trapping of a carrier as a small polaron", "of": {"carrier": "hole"}, "method": {"name": "r²SCAN+rVV10 supercell at one k-point, searched from several distortions in PBEsol, with the carrier's self-interaction avoided by taking its energy from an orbital of the distorted, neutral cell and its forces from a run with a twentieth of it, and corrected for the cell's size", "program": "VASP 6.6.1, with our DFT code for the permittivities, and pydefect 0.10.1 for the correction", "known_error": "In 34 cases in oxides and halides, of which only three were free holes, it agreed with measurement on whether a carrier traps itself."}, "notes": ["A starting distortion around a single atom was calculated for Se and Te, and for no other element.", "Only a few of the crystal's bonds and sites were distorted, so a trap elsewhere isn't ruled out.", "The values leave out spin–orbit coupling.", "The remaining notes are on the crystal's structure and ground state.", "The gap in r²SCAN+rVV10 is typically 20 to 30% too narrow, by our tests.", "With spin–orbit coupling a gap in r²SCAN+rVV10 is usually too narrow, so it needn't be nearer the real one than the gap without."], "structure": {"cell": {"a": 13.672, "b": 6.128, "c": 6.129, "beta": 116.44}, "sites": [["Mg", "4c", 0.132, 0, 0.3975], ["Cd", "4c", 0.128, 0.4753, 0.8691], ["Te", "2a", 0, 0.7496, 0], ["Se", "2b", 0, 0.2245, 0.5], ["Se", "4c", 0.25, 0.2359, 0.2595]], "relaxed_in": "r²SCAN+rVV10", "starting_structure": "a calculated one from the Open Quantum Materials Database"}, "values": {"trapping_energy_eV": 0.0}, "ground_state": {"method": "r²SCAN+rVV10", "program": "our DFT code", "energy_above_hull_meV_per_atom": 49, "magnetic_order": "none"}, "notes_on_the_results": {"notes": ["The supercell has 48 atoms, and its images lie 11.5 Å apart. In that cell, at one mean-value k-point, away from Γ, VASP relaxed four starting distortions with PBEsol, and then with r²SCAN+rVV10 the lowest that stayed localised and the likeliest that didn't. In r²SCAN+rVV10, at that k-point, the undistorted cell's highest filled orbital is 57% on Se, 30% on Te and 11% on Cd, counting only what lies within spheres about the atoms.", "No self-trapped hole was found. Held on and around one Se (one with 2 Cd and 2 Mg neighbours), it costs 0.32 eV more than a free hole at the valence-band top, and is on the verge of spreading out. So the trapping energy is given as 0. A large polaron, wider than the cell, isn't ruled out."]}, "run_times": {"this_property": ["Our DFT code, r²SCAN single point, 2 runs (8 atoms): 8 s (36 k-points) and 30 s (200 k-points) on 4 vCPUs.", "Our DFT code, r²SCAN single point with band energies (8 atoms, 36 k-points, bands at 106 k-points): 9 s on 16 vCPUs (AMD EPYC).", "Our DFT code, r²SCAN single point with band energies (8 atoms, 36 k-points, bands at 5 k-points): 13 s on 4 vCPUs (Intel Xeon 6975P-C).", "Our DFT code, r²SCAN DFPT Γ-point phonons, permittivity and Born charges with their ground state (8 atoms, 72 k-points, 7×7×7 k-mesh for the density and further k-points of its own for the field's response): 2.6 min on 16 vCPUs (AMD EPYC).", "pydefect, finite-size charge corrections, 3 runs: 3 to 4 s each on 4 vCPUs (AMD EPYC), summing to 10 s."]}}